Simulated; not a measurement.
{"step": "CH2CCHCCH2* → CH2CCHCCH* + H*", "face": "PtSi(011)", "about": "Part of a network of reactions for the thermal atomic layer deposition of PtSi on itself. The slab was cut from the crystal at rev-vdW-DF2's lattice (a = 5.657, b = 3.626, c = 5.967 Å), and is 8.2 Å thick, with its lowest 50% of atoms held and Si outermost. In rev-vdW-DF2 it had the lowest surface energy of 37 endings of 9 low-index faces that aren't polar, each in its smallest cell, at chemical potentials midway between those of the film's equilibria with its two neighbouring solids. In rev-vdW-DF2's tests of this slab with Cl, CO and an adatom, a finer k-mesh than the energies' moved an energy of adsorption by up to 0.02 eV (1.4%), and more held layers by 0.11 eV (9.7%), where the percentages are of those energies' mean size.", "method": "Plane-wave PAW DFT in our DFT code. rev-vdW-DF2 made the structures and vibrations, from starts that learned potentials proposed, and r²SCAN+rVV10, optB88-vdW and RPBE are single points on those structures. optB88-vdW is close kin to rev-vdW-DF2, so their agreement shows little, and RPBE has no dispersion, so it binds large fragments too weakly. A star marks what is adsorbed. Each fragment is alone in its cell on a clean face, where a film that grows is crowded and rough. Energies are electronic, with no zero-point energy unless they say so. The slab is Pt48Si48, with its lowest 48 atoms held, in a cell of 1.58 nm² by 25 Å, with a dipole correction. Its k-mesh is 2×2 shifted for structures and 2×2 shifted for energies, which are extrapolated from a Gaussian smearing of 0.2 eV. Each energy had a search for lower electronic states. rev-vdW-DF2's also tested for a magnet, and the other methods have spin only where it found one. Wavenumbers are with the slab held still, so by the reduced mass the stretch of a bond to one of its atoms is too low, by up to about half where that atom is much the lighter. Reactants and products are each at their lowest found, and apart, from runs that aren't among those timed here. Atoms count as bonded within 1.22 times the sum of their covalent radii plus 0.1 Å, and hollows of different stacking aren't told apart.", "search": "The learned potential PET-MAD began 18 scans and 40 guesses with the bonds half made, and refined the lowest, which it also tried at 24 other places. Another learned potential climbed from 32 copies of the lowest tops. DFT tried 2 of the lowest paths, and a lower one may exist. Moves between sites and conformers are taken to be faster than the step. One calculator jumped between all these structures, which is the likely cause of any warning on its trajectory's energy.", "known_errors": ["Against 15 barriers of small molecules on Ru, Rh, Ir and NiAl, derived from measurements (three are those of functionals that match molecular beams, one of them RPBE), the mean absolute error was 0.41 eV (46% of the mean size) in rev-vdW-DF2, 0.50 (55%) in r²SCAN+rVV10, 0.35 (39%) in optB88-vdW and 0.16 (18%) in RPBE. On average rev-vdW-DF2 put the 7 from the gas 0.56 eV (77%) too low, the 5 splittings on the surface 0.29 eV (31%) too low and the 3 recombinations 0.28 eV (22%) too high. In rev-vdW-DF2, 29 differences between them of over 0.2 eV (0.87 on average) were 58% off, and 86% had the right sign. So rev-vdW-DF2 missed our pass mark (0.2 eV and 25%, with differences under 50% off and 85% right in sign). RPBE met it. Trends between faces are barely tested. No measured case had a halogen, a precursor or a large ligand, or was on Mo or a silicide.", "A random 162 steps were searched again on PET-MAD alone, about three times as hard and from another seed. In rev-vdW-DF2 its top was over 0.1 eV lower (about 14% of a typical barrier) in 24, and that much higher in 11. Only 10 of the lower ones were converged saddles that lead to the products, and those were at most 0.5 eV lower.", "As a test of the program alone, VASP made r²SCAN+rVV10 single points on the same structures for 1099 steps of smaller fragments without spin. Its barriers differed from our DFT code's by a mean 0.004 eV (0.6% of their mean size), and by at most 0.03."], "outcome": "The top is a saddle that was converged on DFT's forces, with a negative curvature along its mode. DFT relaxations from its two sides gave the structures before and after it. Those could stop at 0.05 eV/Å, so either may be a shelf and no true minimum.", "top_above_the_reactants_eV": {"rev-vdW-DF2": 1.31, "r²SCAN+rVV10": 1.24, "optB88-vdW": 1.46, "RPBE": 1.5, "range": "0.26 eV, 19% of their mean size (0.22 eV without RPBE)"}, "reaction_energy_eV": {"rev-vdW-DF2": -0.06, "r²SCAN+rVV10": -0.28, "optB88-vdW": -0.11, "RPBE": -0.27, "range": "0.22 eV, 122% of their mean size (0.22 eV without RPBE)", "signs": "agree"}, "rates": {"about": "By transition-state theory, at kT/h over the highest in free energy of the top and the two sides, with no tunnelling, diffusion or count of equivalent paths. Where two fragments meet, a constant is per site, and is to be multiplied by both coverages. The adsorbate's atoms vibrate harmonically on a rigid slab, with imaginary modes and those under 50 cm⁻¹ raised to that, which understates the entropy of what is loosely bound.", "°C": [200, 300, 400], "forward": {"rev-vdW-DF2_zero_point_change_to_the_top_eV": -0.17, "rev-vdW-DF2_prefactor_over_the_top_at_300_°C_per_s": "1.2e+12", "log10_rate_constant_per_s": {"rev-vdW-DF2": [-0.1, 2.0, 3.6], "r²SCAN+rVV10": [0.6, 2.6, 4.0], "optB88-vdW": [-1.8, 0.7, 2.4], "RPBE": [-2.1, 0.4, 2.1], "range": [2.7, 2.2, 1.9], "range_without_RPBE": [2.4, 1.9, 1.6]}}, "backward": {"rev-vdW-DF2_zero_point_change_to_the_top_eV": -0.06, "rev-vdW-DF2_prefactor_over_the_top_at_300_°C_per_s": "2.2e+11", "log10_rate_constant_per_s": {"rev-vdW-DF2": [-2.5, -0.2, 1.5], "r²SCAN+rVV10": [-4.2, -1.5, 0.4], "optB88-vdW": [-4.8, -2.0, 0.0], "RPBE": [-6.8, -3.7, -1.5], "range": [4.3, 3.5, 3.0], "range_without_RPBE": [2.3, 1.8, 1.5]}}}, "in_rev-vdW-DF2": {"apart": {"CH2CCHCCH2*": "C to 1 Si (×2); C to 1 Pt", "CH2CCHCCH*": "C to 1 Si (×2)", "H*": "H to 1 Si"}, "along_the_path": {"before": {"eV_against_the_top_on_the_structures_mesh": -1.11, "parting_C1–H3_Å": 1.11, "bonded": "C to 1 Si (×2); C to 1 Pt; C to 1 Pt and 1 Si"}, "top": {"eV_against_the_top_on_the_structures_mesh": 0.0, "parting_C1–H3_Å": 1.67, "bonded": "C to 1 Si (×2); H to 1 Si; C to 1 Pt; C to 1 Pt and 1 Si"}, "after": {"eV_against_the_top_on_the_structures_mesh": -1.0, "parting_C1–H3_Å": 3.56, "bonded": "C to 1 Si (×3); H to 1 Si; C to 1 Pt"}}, "at_the_top": {"bonds_to_the_slab_Å": {"C1–Si(s)": [1.9], "H3–Si(s)": [1.69], "C4–Pt(s)": [2.12], "C7–Si(s)": [1.93], "C7–Pt(s)": [2.42], "C8–Si(s)": [1.94]}, "own_bonds_Å": {"C1–C4": 1.42, "C4–C5": 1.39, "C5–C7": 1.43, "C7–C8": 1.54}, "bader_charge_e": -2.21, "bader_charges_e": {"C1": -0.7, "C4": -0.14, "C5": -0.0, "C7": -0.66, "C8": -0.59}, "work_function_eV": {"clean": 5.07, "with_it": 4.63}, "d_band_centre_of_the_bonded_atoms_when_clean_eV": -3.4, "largest_move_of_a_slab_atom_Å": 0.21, "wavenumbers_cm-1": "1162i 173 212 269 301 324 391 457 498 558 571 632 720 779 821 880 912 1021 1067 1089 1117 1224 1269 1312 1388 1416 2950 2956 2981 3014", "structure_Å": "C1 0.00 0.00 1.56; H2 0.20 0.28 2.60; H3 0.15 -1.66 1.41; C4 -1.31 0.08 1.01; C5 -2.37 0.73 1.61; H6 -2.15 1.11 2.63; C7 -3.60 1.23 1.06; C8 -4.02 2.60 1.60; H9 -5.02 2.65 2.04; H10 -3.28 2.99 2.32; Si(s) 1.00 0.50 0.02; Si(s) -0.13 -2.60 0.03; Pt(s) -1.10 -0.56 -1.01; Pt(s) -3.12 1.57 -1.29; Si(s) -4.95 0.40 -0.04; Si(s) -3.93 3.56 -0.08"}}, "run_times": ["a search for a fragment's poses with the learned potential PET-MAD (106 atoms): 823 s on 16 vCPUs (AMD EPYC).", "a search for a step's saddles with the learned potential PET-MAD (106 atoms): 602 s on 16 vCPUs (AMD EPYC).", "rev-vdW-DF2 search for a saddle and its ends in our DFT code, with the learned potential PET-MAD choosing the steps (106 atoms): 704 s on 16 vCPUs (AMD EPYC).", "rev-vdW-DF2 relaxation of a slab in our DFT code (96 atoms): 43 s on 16 vCPUs (AMD EPYC).", "rev-vdW-DF2 single point on a slab in our DFT code, with a search for lower electronic states, 3 runs (96 to 106 atoms): 25 to 1,975 s each on 16 vCPUs (AMD EPYC, Intel Xeon).", "r²SCAN+rVV10 single point on a slab in our DFT code, with a search for lower electronic states, 2 runs (96 to 106 atoms): 137 to 498 s each on 16 vCPUs (AMD EPYC, Intel Xeon).", "optB88-vdW single point on a slab in our DFT code, with a search for lower electronic states, 2 runs (96 to 106 atoms): 42 to 158 s each on 16 vCPUs (AMD EPYC, Intel Xeon).", "RPBE single point on a slab in our DFT code, with a search for lower electronic states, 2 runs (96 to 106 atoms): 25 to 41 s each on 16 vCPUs (AMD EPYC).", "searches for saddles and their ends with a learned potential, and not DFT (106 atoms): 18 s on one shared H100.", "rev-vdW-DF2 force constants of an adsorbate by finite differences in our DFT code, 2 runs (106 atoms): 896 to 1,778 s each on 16 vCPUs (Intel Xeon)."]}